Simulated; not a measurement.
{"formula": "Ag2GeS3", "space_group": "Cc", "property": "spin–orbit splittings at the band edges", "method": {"name": "r²SCAN with spin–orbit coupling", "program": "dft", "known_error": "In our tests on 11 semiconductors with no atom heavier than tellurium, r²SCAN's split-off energies were typically 5% under the measured ones (in Carrier and Wei, arXiv:cond-mat/0403409), while its gaps are usually too narrow, and its spin splittings have had only one test against measurement (Sakano et al., arXiv:1205.3005)."}, "notes": ["The bands, and so the gap, were made self-consistent with spin–orbit coupling, with no atom moved.", "The remaining notes are on the crystal's structure and ground state.", "r²SCAN puts Cu's and Ag's filled d levels too high, so such a compound's gap is typically 0.6 to 1.1 eV too narrow, and can close."], "caution": "Some of these results are doubtful; see the notes after them.", "structure": {"cell": {"a": 6.739, "b": 12.374, "c": 6.636, "beta": 105.4}, "sites": [["Ag", "4a", 0, 0.0972, 0], ["Ag", "4a", 0.0209, 0.2593, 0.511], ["Ge", "4a", 0.475, 0.0804, 0.4804], ["S", "4a", 0.1058, 0.4335, 0.3431], ["S", "4a", 0.125, 0.2754, 0.9026], ["S", "4a", 0.1405, 0.0812, 0.3999]], "relaxed_in": "r²SCAN", "starting_structure": "a calculated one from the Open Quantum Materials Database"}, "values": {"r²SCAN_gap_without_the_coupling_eV": 0.88, "r²SCAN_gap_with_the_coupling_eV": 0.87, "valence_top_at": "Γ", "conduction_bottom_at": "Γ", "valence_spin_splitting_meV": 2, "valence_spin_splitting_coefficient_α_eV_Å": 0.08, "conduction_spin_splitting_meV": 0, "conduction_spin_splitting_coefficient_α_eV_Å": 0.08}, "measured": ["Measured on Ag2GeS3 (Cmc21): band gap 2.04 eV (powder, UV-vis diffuse reflectance).", "Measured on Ag2GeS3 (Cmc21): band gap 1.98 eV (optical absorption edge).", "Measured on Ag2GeS3 (Cmc21): optical gap 2.04 eV (extrapolated as for an indirect gap, at an unstated temperature, by diffuse reflectance, on a polycrystalline sample)."], "ground_state": {"method": "r²SCAN", "program": "dft", "energy_above_hull_meV_per_atom": 7, "magnetic_order": "none"}, "notes_on_the_results": {"notes": ["r²SCAN's gap with the coupling, 0.87 eV, is well under HSE06's with spin–orbit coupling, 1.53, which can make the spin splittings many times too large.", "Without the coupling, the valence edge at Γ has three levels within 261 meV. With it, the second pair of levels there lies 221 meV lower than the first, and the third 274 meV lower. The closest fit to one threefold level has a split-off energy of 62 meV. That doesn't count as a value, since unrelated levels can fit an energy so far under their spread by chance.", "Without the coupling, the conduction edge isn't a threefold level that lies clear of the other bands, so it gets no split-off energy.", "Spins at the valence edge: the band's two branches lie 1.6 meV apart. The edge lies 0.011 Å⁻¹ from Γ, where time reversal makes them meet, and under 1 meV higher than the band there. Near Γ they part by 2αk, with a linear coefficient α of 0.08 eV Å across [3 0 1] and next to nothing along it. The spins turn the opposite way to k as k goes round the point, in Dresselhaus's pattern. Their component along any one axis makes up at most 52% of their squared length, with each direction of k weighted by its splitting squared.", "Spins at the conduction edge: the band's two branches lie within 1 meV of each other. Near Γ they part by 2αk, with a linear coefficient α of 0.08 eV Å roughly across [2 0 −3] and next to nothing along it. The spins turn the opposite way to k as k goes round the point, in Dresselhaus's pattern. Their component along any one axis makes up at most 74% of their squared length, with each direction of k weighted by its splitting squared.", "The remaining notes are on the crystal's structure and ground state.", "Started from a learned potential's guess instead, DFT relaxes the crystal into another form, with space group Cc and 21.77 Å³ per atom, which is 7 meV per atom lower.", "The crystal lies 7 meV per atom above another structure of this formula, one from our own calculations in space group Cc too but with its atoms arranged differently."]}, "run_times": {"this_property": ["r²SCAN+SOC single point with band energies (12 atoms, 60 k-points, with a search for the band edges): 4.3 min on 16 vCPUs (AMD EPYC)."]}}